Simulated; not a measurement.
{"formula": "FeTaMoO6", "space_group": "P4_2nm", "property": "Bader charges", "method": {"name": "r²SCAN+U (U = 2.5 eV on Fe and 2.7 eV on Mo), with Bader's analysis of the density", "program": "our DFT code", "known_error": "In our tests on over 100 crystals, our DFT code's and VASP's mean charges of an element differed by 0.01 e in the median, and by about 0.3 e at most, in perchlorates, where our DFT code's match a calculation with all the electrons."}, "notes": ["A Bader charge is not an oxidation state: in a salt it's usually smaller, and in an alloy it also counts how the atoms share the space.", "Our own script averages the atoms' charges, and gives any maximum of the density on a bond between two like atoms of a non-metal or metalloid to those atoms.", "The values leave out spin–orbit coupling.", "The remaining notes are on the crystal's structure and ground state.", "The gap in r²SCAN+U may be too narrow, but a U on Mo or W can also open a gap in a crystal that is really a metal.", "r²SCAN+U can choose the wrong magnetic order, or give one to a crystal that really has none."], "structure": {"cell": {"a": 4.676, "c": 9.383}, "sites": [["Fe", "2a", 0, 0, 0], ["Ta", "2a", 0, 0, 0.3367], ["Mo", "2a", 0, 0, 0.6649], ["O", "4c", 0.1923, 0.1923, 0.4973], ["O", "4c", 0.2058, 0.2058, 0.8214], ["O", "4c", 0.2139, 0.2139, 0.1789]], "relaxed_in": "r²SCAN+U (U = 2.5 eV on Fe and 2.7 eV on Mo)", "starting_structure": "a calculated one from the Alexandria database"}, "values": {"mean_charges_e": {"Fe": 1.54, "Ta": 3.04, "Mo": 2.7, "O": -1.21}, "mean_basin_volumes_Å3": {"Fe": 9.4, "Ta": 9.0, "Mo": 9.4, "O": 12.5}}, "ground_state": {"method": "r²SCAN+U", "program": "our DFT code", "energy_above_hull_meV_per_atom": 51, "magnetic_order": "antiferromagnetic"}, "run_times": {"this_property": ["Our DFT code, r²SCAN+U single point with Bader charges (36 atoms, 100 k-points, spin-polarised): 80 s on 16 vCPUs (AMD EPYC)."]}}